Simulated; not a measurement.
{"formula": "Ca2LaCu4Si4", "space_group": "Immm", "property": "Bader charges", "method": {"name": "r²SCAN, with Bader's analysis of the density", "program": "our DFT code", "known_error": "In our tests on over 100 crystals, our DFT code's and VASP's mean charges of an element differed by 0.01 e in the median, and by about 0.3 e at most, in perchlorates, where our DFT code's match a calculation with all the electrons."}, "notes": ["Sites are numbered by element in the order of the structure's list, and are given only where an element's atoms differ by 0.05 e or more.", "A Bader charge is not an oxidation state: in a salt it's usually smaller, and in an alloy it also counts how the atoms share the space.", "Our own script averages the atoms' charges, and gives any maximum of the density on a bond between two like atoms of a non-metal or metalloid to those atoms.", "Electrons between the atoms, as in an electride, count as an atom's unless the density has a maximum there."], "structure": {"cell": {"a": 4.136, "b": 4.214, "c": 23.427}, "sites": [["Ca", "4i", 0, 0, 0.1513], ["La", "2b", 0, 0.5, 0.5], ["Cu", "4i", 0, 0, 0.4009], ["Cu", "4j", 0.5, 0, 0.2498], ["Si", "4i", 0, 0, 0.3019], ["Si", "4j", 0.5, 0, 0.4483]], "relaxed_in": "r²SCAN", "starting_structure": "a calculated one from the Open Quantum Materials Database"}, "values": {"mean_charges_e": {"Ca": 1.41, "La": 1.51, "Cu": -0.47, "Si": -0.61}, "charges_of_unlike_sites_e": {"Cu1": -0.61, "Cu2": -0.33, "Si1": -0.42, "Si2": -0.8}, "mean_basin_volumes_Å3": {"Ca": 13.6, "La": 21.8, "Cu": 17.4, "Si": 21.4}}, "ground_state": {"method": "r²SCAN", "program": "our DFT code", "energy_above_hull_meV_per_atom": 16, "magnetic_order": "none"}, "run_times": {"this_property": ["Our DFT code, r²SCAN single point with Bader charges (11 atoms, 480 k-points): 37 s on 4 vCPUs (AMD EPYC)."]}}